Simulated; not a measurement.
{"formula": "MnTa4S8", "space_group": "P6_3/mmc", "property": "phonon spectrum", "method": {"name": "harmonic phonons by finite displacements in r²SCAN", "program": "The DFT code for the forces and phonopy 4.13 for the interpolation, with our own scripts for the force constants and sums", "known_error": "In our tests on crystals that r²SCAN makes magnetic metals, the highest optical frequency at Γ, without any longitudinal shift, was typically 4% from the measured one and at worst 19% (12 crystals), but it gave a stable ferromagnet (hcp Co) a large imaginary mode in two programs."}, "notes": ["The force constants are from frozen waves at 4 distinct wavevectors, on a superlattice that is at least 13 Å across. The softest waves were calculated again with more k-points.", "The electrons are smeared by 0.15 eV, which weakens any anomaly that comes from the Fermi surface.", "The sums over the modes are given whether or not the crystal survives to each temperature, and leave out anharmonicity, thermal expansion, the electrons' part and the spins' part.", "The k-points can move a metal's low modes far: in our tests a denser mesh raised one by half in one metal, and made a large imaginary one real in another.", "An instability that the Fermi surface causes between the calculated wavevectors could be missed, as could a weak one to a uniform strain.", "The Debye temperature is that of a Debye spectrum with the same mean frequency, and can lie far from the usual one, which rests on the sound waves.", "The dispersion's lines are in the reciprocal axes of the conventional cell, and run from Γ up to the wave that doubles the primitive cell. A point with * is interpolated, which is least sure for the lowest branches, and can make a real mode imaginary.", "The values leave out spin–orbit coupling.", "The remaining notes are on the crystal's structure and ground state.", "Without a U, r²SCAN can turn an insulating sulfide or selenide with moments into a metal, as r²SCAN did GaV₄S₈ in our tests, though most such metals had no gap in HSE06 either.", "r²SCAN can give a metal moments that are too large, or that the real one lacks, and can choose the wrong order."], "values": {"has_imaginary_modes": false, "highest_frequency_cm-1": 393, "optical_frequencies_at_gamma_cm-1": [37, 37, 56, 97, 97, 109, 109, 113, 113, 120, 120, 121, 122, 122, 122, 124, 124, 127, 131, 134, 134, 138, 138, 151, 151, 178, 182, 263, 263, 263, 263, 285, 286, 286, 288, 288, 288, 290, 290, 290, 292, 292, 295, 303, 303, 313, 313, 317, 318, 319, 319, 319, 319, 336, 336, 340, 340, 341, 341, 343, 343, 350, 351, 352, 354, 364, 364, 366, 373, 373, 376, 376, 388, 392, 393], "frequencies_at_zone_boundary_cm-1": {"A": [26, 26, 26, 26, 41, 41, 103, 103, 103, 103, 113, 113, 113, 113, 122, 122, 125, 125, 125, 125, 129, 129, 138, 138, 144, 144, 144, 144, 180, 180, 263, 263, 263, 263, 286, 286, 288, 288, 288, 288, 290, 290, 290, 290, 293, 293, 308, 308, 308, 308, 318, 318, 319, 319, 319, 319, 338, 338, 338, 338, 341, 341, 341, 341, 350, 350, 353, 353, 368, 368, 370, 370, 370, 370, 381, 381, 393, 393], "M": [65, 73, 77, 78, 83, 86, 89, 95, 105, 109, 109, 110, 110, 115, 120, 122, 123, 123, 123, 124, 129, 137, 137, 142, 143, 144, 144, 157, 176, 177, 280, 281, 282, 286, 289, 289, 290, 294, 298, 300, 300, 304, 304, 305, 306, 306, 306, 310, 311, 312, 312, 312, 314, 316, 318, 319, 321, 323, 326, 328, 332, 332, 332, 334, 339, 340, 341, 344, 358, 360, 360, 360, 366, 369, 369, 379, 390, 390], "L": [72, 72, 77, 77, 84, 84, 89, 89, 106, 106, 110, 110, 116, 116, 120, 120, 122, 122, 125, 125, 129, 129, 140, 140, 145, 145, 152, 152, 177, 177, 282, 282, 284, 284, 289, 289, 291, 291, 299, 299, 303, 303, 304, 304, 307, 307, 308, 308, 312, 312, 313, 313, 313, 313, 319, 319, 322, 322, 327, 327, 332, 332, 332, 332, 339, 339, 341, 341, 356, 356, 365, 365, 366, 366, 375, 375, 390, 390]}, "dispersion_cm-1": {"(ζ, 0, 0)": {"ζ = 0": [0, 0, 0, 37, 37, 56, 97, 97, 109, 109, 113, 113, 120, 120, 121, 122, 122, 122, 124, 124, 127, 131, 134, 134, 138, 138, 151, 151, 178, 182, 263, 263, 263, 263, 285, 286, 286, 288, 288, 288, 290, 291, 291, 292, 292, 295, 303, 303, 313, 313, 317, 318, 319, 319, 319, 319, 336, 336, 340, 340, 341, 341, 343, 343, 350, 351, 352, 354, 364, 364, 366, 373, 373, 376, 376, 388, 392, 393], "ζ = 1/4*": [34, 47, 52, 60, 74, 79, 99, 105, 106, 106, 107, 112, 114, 115, 115, 117, 122, 124, 124, 126, 127, 135, 136, 139, 140, 140, 149, 154, 177, 179, 268, 270, 276, 278, 286, 287, 287, 290, 292, 294, 296, 296, 297, 298, 298, 298, 302, 308, 313, 313, 314, 315, 315, 315, 320, 322, 329, 332, 334, 334, 336, 337, 338, 339, 346, 346, 346, 347, 361, 362, 365, 367, 371, 373, 377, 378, 391, 392], "ζ = 1/2": [65, 73, 77, 78, 83, 86, 89, 95, 105, 109, 109, 110, 110, 115, 120, 122, 123, 123, 123, 124, 129, 137, 137, 142, 143, 144, 144, 157, 176, 177, 280, 281, 282, 286, 289, 289, 290, 294, 298, 300, 300, 304, 304, 305, 306, 306, 306, 310, 311, 312, 312, 312, 314, 316, 318, 319, 321, 323, 326, 328, 332, 332, 332, 334, 339, 340, 341, 344, 358, 360, 360, 360, 366, 369, 369, 379, 390, 390]}, "(ζ, ζ, 0)": {"ζ = 0": [0, 0, 0, 37, 37, 56, 97, 97, 109, 109, 113, 113, 120, 120, 121, 122, 122, 122, 124, 124, 127, 131, 134, 134, 138, 138, 151, 151, 178, 182, 263, 263, 263, 263, 285, 286, 286, 288, 288, 288, 290, 291, 291, 292, 292, 295, 303, 303, 313, 313, 317, 318, 319, 319, 319, 319, 336, 336, 340, 340, 341, 341, 343, 343, 350, 351, 352, 354, 364, 364, 366, 373, 373, 376, 376, 388, 392, 393], "ζ = 1/3*": [79, 79, 82, 87, 91, 91, 92, 92, 98, 99, 102, 102, 115, 115, 121, 121, 124, 127, 127, 131, 131, 132, 136, 136, 139, 139, 155, 155, 176, 177, 283, 283, 288, 288, 288, 289, 289, 293, 300, 300, 304, 304, 306, 306, 308, 308, 311, 311, 312, 312, 315, 315, 315, 316, 317, 318, 320, 321, 321, 321, 329, 333, 333, 334, 335, 338, 338, 342, 355, 355, 359, 359, 368, 368, 369, 381, 389, 389], "ζ = 1/2": [65, 73, 77, 78, 83, 86, 89, 95, 105, 109, 109, 110, 110, 115, 120, 122, 123, 123, 123, 124, 129, 137, 137, 142, 143, 144, 144, 157, 176, 177, 280, 281, 282, 286, 289, 289, 290, 294, 298, 300, 300, 304, 304, 305, 306, 306, 306, 310, 311, 312, 312, 312, 314, 316, 318, 319, 321, 323, 326, 328, 332, 332, 332, 334, 339, 340, 341, 344, 358, 360, 360, 360, 366, 369, 369, 379, 390, 390]}, "(0, 0, ζ)": {"ζ = 0": [0, 0, 0, 37, 37, 56, 97, 97, 109, 109, 113, 113, 120, 120, 121, 122, 122, 122, 124, 124, 127, 131, 134, 134, 138, 138, 151, 151, 178, 182, 263, 263, 263, 263, 285, 286, 286, 288, 288, 288, 290, 291, 291, 292, 292, 295, 303, 303, 313, 313, 317, 318, 319, 319, 319, 319, 336, 336, 340, 340, 341, 341, 343, 343, 350, 351, 352, 354, 364, 364, 366, 373, 373, 376, 376, 388, 392, 393], "ζ = 1/4*": [14, 14, 22, 34, 34, 52, 98, 98, 107, 107, 113, 113, 116, 116, 121, 122, 123, 123, 126, 126, 128, 131, 137, 137, 138, 139, 149, 149, 178, 182, 263, 263, 263, 263, 285, 287, 287, 287, 289, 289, 290, 290, 291, 291, 291, 294, 304, 304, 311, 311, 317, 318, 319, 319, 319, 319, 337, 337, 340, 340, 341, 341, 342, 342, 350, 351, 352, 353, 366, 366, 367, 370, 374, 374, 377, 385, 393, 393], "ζ = 1/2": [26, 26, 26, 26, 41, 41, 103, 103, 103, 103, 113, 113, 113, 113, 122, 122, 125, 125, 125, 125, 129, 129, 138, 138, 144, 144, 144, 144, 180, 180, 263, 263, 263, 263, 286, 286, 288, 288, 288, 288, 290, 290, 290, 290, 293, 293, 308, 308, 308, 308, 318, 318, 319, 319, 319, 319, 338, 338, 338, 338, 341, 341, 341, 341, 350, 350, 353, 353, 368, 368, 370, 370, 370, 370, 381, 381, 393, 393]}}, "density_of_states": {"bin_width_cm-1": 20, "percent_of_modes": [0, 1, 2, 3, 5, 10, 11, 5, 2, 0, 0, 0, 0, 3, 13, 16, 13, 6, 9, 3]}, "mean_frequency_cm-1": 244, "mean_frequency_by_element_cm-1": {"Mn": 150, "Ta": 142, "S": 306}, "debye_temperature_of_the_mean_frequency_K": 468, "widest_gap_cm-1": 81, "branch_groups": [{"branches": 28, "range_cm-1": [0, 157], "kinetic_energy_percent": {"Ta": 72, "Mn": 14, "S": 13}}, {"branches": 2, "range_cm-1": [176, 182], "kinetic_energy_percent": {"Mn": 88}}, {"branches": 48, "range_cm-1": [263, 393], "kinetic_energy_percent": {"S": 92}}], "zero_point_energy_meV_per_atom": 45.3, "vibrational_free_energy_meV_per_atom": {"50 K": 45, "100 K": 43, "200 K": 30, "298 K": 7, "600 K": -101, "1000 K": -304}, "vibrational_entropy_J_per_K_mol_atoms": {"50 K": 2.1, "100 K": 7.2, "200 K": 17.6, "298 K": 25.8, "600 K": 42.1, "1000 K": 54.6}, "isochoric_heat_capacity_J_per_K_mol_atoms": {"50 K": 4.4, "100 K": 10.9, "200 K": 19.0, "298 K": 21.9, "600 K": 24.1, "1000 K": 24.6}, "isochoric_specific_heat_at_298_K_J_per_g_K": 0.275, "mean_on_site_force_constant_N_per_m": {"Mn": 80, "Ta": 285, "S": 186}, "rms_displacement_along_one_axis_at_298_K_Å": {"Mn": 0.091, "Ta": 0.066, "S": 0.074}, "rms_displacement_along_one_axis_at_0_K_Å": {"Mn": 0.047, "Ta": 0.029, "S": 0.045}, "rms_displacement_by_axis_at_298_K_Å": {"Mn": {"c": 0.077, "perpendicular to c": 0.097}, "Ta": {"c": 0.073, "perpendicular to c": 0.062}, "S": {"c": 0.077, "perpendicular to c": 0.072}}}, "structure": {"cell": {"a": 6.678, "c": 12.568}, "sites": [["Mn", "2a", 0, 0, 0], ["Ta", "2b", 0, 0, 0.25], ["Ta", "6h", 0.4933, 0.9866, 0.25], ["S", "4f", "1/3", "2/3", 0.1228], ["S", "12k", 0.1685, 0.337, 0.6272]], "relaxed_in": "r²SCAN", "starting_structure": "a calculated one from the Materials Project"}, "ground_state": {"method": "r²SCAN", "program": "dft", "energy_above_hull_meV_per_atom": 0, "magnetic_order": "ferromagnetic"}, "notes_on_the_results": {"notes": ["The zone's boundary is listed only where a wave doubles the cell. The softest mode there has 73% of its kinetic energy on Ta and 24% on S, and moves the atoms mostly perpendicular to c.", "The forces are those of its calculated ferromagnetic order at 0 K."]}, "run_times": {"this_property": ["r²SCAN single point, 44 runs (spin-polarised): from 73 s (26 atoms, 256 k-points) to 7.3 min (52 atoms, 128 k-points) on 16 vCPUs, summing to 3.7 h.", "r²SCAN single point, 5 runs (52 atoms, 300 k-points, spin-polarised): 5.4 to 10 min each on 32 vCPUs, summing to 33 min.", "phonopy, phonon spectrum and thermal properties from given force constants (26 atoms): 3 s on 4 vCPUs (AMD EPYC).", "phonopy, phonon density of states from given force constants (26 atoms): 3 s on 4 vCPUs (AMD EPYC).", "phonopy, phonon dispersion from given force constants (26 atoms): 3 s on 4 vCPUs (AMD EPYC).", "Together these used 76 vCPU-hours."]}}